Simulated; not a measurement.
{"formula": "TeSe2", "space_group": "R-3m", "property": "Raman spectrum", "method": {"name": "harmonic modes at Γ, from force constants by displacements in r²SCAN+rVV10, and Born charges and Raman tensors by perturbation theory in r²SCAN, with Placzek's formula for a powder's areas at 532 nm and 300 K, off resonance", "program": "The DFT code, with our own scripts for the modes, their symmetries and their areas", "known_error": "In our tests on 40 insulators, half of 110 measured Raman lines were met within 1.4%, and nine in ten within 7%."}, "notes": ["Strongest means of largest area. Widths aren't calculated, and a narrow line may stand taller.", "Wavevectors q are in the reciprocal axes of the conventional cell.", "The values leave out spin–orbit coupling."], "caution": "Some of these results are doubtful; see the notes after them.", "values": {"lines_allowed_by_symmetry": 2, "strongest_line_cm-1": null, "strongest_line_percent_of_area": null, "strongest_line_efficiency_1e-9_per_cm_per_sr": null, "total_efficiency_1e-9_per_cm_per_sr": null, "lines": [{"frequency_cm-1": 138, "symmetry": "Eg", "area_percent_of_strongest": null, "kinetic_energy_and_motion": "Se 100%"}, {"frequency_cm-1": 165, "symmetry": "A1g", "area_percent_of_strongest": null, "kinetic_energy_and_motion": "Se 100%"}], "optical_modes_by_where_symmetry_allows_them": {"Raman": "A1g + Eg", "infrared": "A2u + Eu"}, "mean_electronic_permittivity": 15.93}, "structure": {"cell": {"a": 3.92, "c": 20.69}, "sites": [["Te", "3a", 0, 0, 0], ["Se", "6c", 0, 0, 0.4141]], "relaxed_in": "r²SCAN+rVV10", "starting_structure": "a calculated one from the Open Quantum Materials Database"}, "ground_state": {"method": "r²SCAN+rVV10", "program": "dft", "energy_above_hull_meV_per_atom": 48, "magnetic_order": "none"}, "notes_on_the_results": {"notes": ["In r²SCAN+rVV10 the crystal has almost no gap, so any laser would be in resonance.", "In r²SCAN+rVV10 the least direct gap is only 0.67 eV, under our limit of 0.7 eV, below which a response of third order depends strongly on the gap, and may not be converged. So the lines' areas are unsettled, and nothing that rests on them counts as a value.", "By the unsettled areas, the line of largest area, at 138 cm⁻¹ and of symmetry Eg, has an efficiency of 50367 × 10⁻⁹ per cm and steradian, and 60% of the area of all the lines. Together, they have 83885 × 10⁻⁹ per cm and steradian.", "The line at 165 cm⁻¹ is 67% as strong as the strongest, so the calculation's error could make them change places.", "With a least direct gap of only 0.67 eV in r²SCAN+rVV10, the Raman strengths are rough, and in our test a gap of 1.2 eV gave ZnO the wrong strongest line. They grow fast as a gap narrows, so any error in the gap shows in them, and a laser of 2.33 eV that is near the real gap, or above it, gives other strengths, by resonance.", "Its harmonic spectrum, by frozen waves, has a mode of 15i cm⁻¹ at q = (0, 0, 3/2), so the crystal may distort at 0 K, and all of this is for the undistorted structure.", "The remaining notes are on the crystal's structure and ground state.", "The crystal lies 48 meV per atom above another structure of this formula, one from the Materials Project in space group C2, whose strongest bonds, judged by their lengths, form chains.", "In r²SCAN+rVV10, a gap as narrow as this crystal's is often half the real one, or less."]}, "run_times": {"this_property": ["r²SCAN+rVV10 finite-difference Γ-point phonons with their ground state (3 atoms, 500 k-points): 26 s on 16 vCPUs (Intel Xeon).", "r²SCAN DFPT permittivity and Born charges with their ground state (3 atoms, 500 k-points, further k-points of its own for the field's response): 2.1 min on 4 vCPUs (AMD EPYC).", "r²SCAN DFPT Raman tensors and χ⁽²⁾ with their ground state (3 atoms, 6×6×6 k-mesh, 11×11×11 k-mesh for the density and further k-points of its own for the field's response): 1.7 min on 16 vCPUs (AMD EPYC).", "Together these used 43 vCPU-minutes."]}}